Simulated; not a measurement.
{"formula": "LaPd7Bi2", "space_group": "I4/mmm", "property": "plasma frequency and Fermi velocity", "method": {"name": "r²SCAN", "program": "The DFT code and BoltzTraP2 26.3.1", "known_error": "In our tests on 28 metals, its plasma frequencies missed the measured ones by 13% in the median and were mostly too high, most of all in the magnets Fe and FeSn, at 1.7 and 2.6 times the measured."}, "notes": ["BoltzTraP2 interpolated the bands from 106 irreducible k-points. The sums over the Fermi surface are at 300 K, without spin–orbit coupling. The plasma frequency is Drude's, unscreened. All electrons are taken to have one mean free path λ, which isn't calculated. Correlations that make electrons heavier are left out."], "structure": {"cell": {"a": 4.104, "c": 23.785}, "sites": [["La", "2a", 0, 0, 0], ["Pd", "2b", 0, 0, 0.5], ["Pd", "4d", 0, 0.5, 0.25], ["Pd", "8g", 0, 0.5, 0.0909], ["Bi", "4e", 0, 0, 0.3304]], "relaxed_in": "r²SCAN", "starting_structure": "a calculated one from the Alexandria database"}, "values": {"plasma_frequency_eV": 3.62, "rms_fermi_velocity_1e5_m_per_s": 5.34, "resistivity_times_mean_free_path_1e-16_ohm_m2": 22.6, "lowest_plasma_frequency_eV": 3.31, "highest_plasma_frequency_eV": 3.76, "resistivity_times_mean_free_path_along_best_axis_1e-16_ohm_m2": 20.2, "resistivity_times_mean_free_path_along_worst_axis_1e-16_ohm_m2": 29.6}, "ground_state": {"method": "r²SCAN", "program": "dft", "energy_above_hull_meV_per_atom": 90, "magnetic_order": "none"}, "notes_on_the_results": {"notes": ["The plasma frequency is 3.76 eV in the ab plane and 3.31 along c, with a root mean square of 3.62. On their own k-mesh, these sums have 0.35 states per eV and atom at the Fermi level.", "The resistivity times λ is 20.2 × 10⁻¹⁶ Ω m² in the ab plane and 29.6 along c, with a harmonic mean of 22.6."]}, "run_times": {"this_property": ["r²SCAN single point with band energies (10 atoms, 256 k-points, bands at 51 k-points): 32 s on 4 vCPUs (Intel Xeon).", "r²SCAN single point with band energies, 2 runs (10 atoms, 256 k-points): 9 s (bands at 106 k-points) and 24 s (bands at 320 k-points) on 16 vCPUs (AMD EPYC).", "BoltzTraP2, band interpolation and Boltzmann transport, 2 runs (10 atoms, 5 bands): 7 s (106 irreducible k-points) and 8 s (51 irreducible k-points) on 4 vCPUs (AMD EPYC).", "Together these used 12 vCPU-minutes."]}}